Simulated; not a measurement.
{"formula": "La2Ni15Cu2", "space_group": "R-3m", "property": "magnetocrystalline anisotropy and orbital moments", "method": {"name": "r²SCAN with spin–orbit coupling, in the projected form, by second variation, summed by tetrahedra, without the spins' canting", "program": "dft", "known_error": "On 20 ferromagnetic metals in our tests, given their measured structures and orders, it had the measured easy direction for 16 and the anisotropy constant within a factor of two for 10, but another order can reverse its sign. r²SCAN has no unique form for spins that can tilt. On 60 random magnets with small cells, in the DFT code but with smearing, older PAW data and coarser k-meshes, the spin–orbit part in its multicollinear form, which we trust less, differed from the projected form's by a median of 21%, and had the other sign for 6."}, "notes": ["The anisotropy field is 2K/M, the magnetic hardness is √(K/μ₀M²), and the bound on the energy product is for a coercivity as large as that field.", "The anisotropy is for 0 K, and includes the dipolar energy. We haven't tested the orbital moments against measurements.", "An element's sites are numbered as they come in the structure.", "The remaining notes are on the crystal's structure and ground state.", "r²SCAN can give a metal moments that are too large, or that the real one lacks, and can choose the wrong order."], "values": {"anisotropy_constant_MJ_per_m3": 1.61, "anisotropy_energy_meV_per_magnetic_atom": 0.16, "easy_axis": "c", "direction_is_clear_of_the_k_point_error": true, "anisotropy_field_T": 12, "magnetic_hardness_parameter": 4.39, "bound_on_the_energy_product_kJ_per_m3": 21, "spin_magnetisation_T": 0.32, "orbital_moments_μB": {"spins along c": {"La": -0.011, "Ni1": 0.049, "Ni2": 0.049, "Ni3": 0.036}, "spins along a": {"La": -0.007, "Ni1": 0.039, "Ni2": 0.044, "Ni3": 0.037}}}, "structure": {"cell": {"a": 8.367, "c": 12.068}, "sites": [["La", "6c", 0, 0, 0.3434], ["Ni", "9d", 0.5, 0, 0.5], ["Ni", "18f", 0.2884, 0, 0], ["Ni", "18h", 0.1642, 0.8358, 0.1776], ["Cu", "6c", 0, 0, 0.0973]], "relaxed_in": "r²SCAN", "starting_structure": "a calculated one from the Alexandria database"}, "ground_state": {"method": "r²SCAN", "program": "dft", "energy_above_hull_meV_per_atom": 25, "magnetic_order": "ferromagnetic"}, "notes_on_the_results": {"notes": ["Spin–orbit coupling is added to the collinear state by second variation. In r²SCAN the spin moments within atomic spheres are La −0.10, Ni1 0.54, Ni2 0.59, Ni3 0.50 μB.", "The easy axis is c. Spins at right angles to it, along a, cost 0.163 meV per magnetic atom more, so K = 1.61 MJ/m³, to within about 0.30 from the k-points and how they are summed.", "In meV per magnetic atom, the energy along a less that along c is made of +0.101 from spin–orbit coupling in second variation with smearing, +0.060 from removing the smearing and +0.001 from the dipolar fields between the atoms (without a sample's shape). Half the change in each element's spin–orbit energy is La +0.005, Ni +0.090, Cu +0.004. That splits what two elements cause together equally between them, and would add up to the first part if second order were exact. The shares leave out what removing the smearing adds, so they are at best a rough guide to which element causes the anisotropy.", "Orbital moments are means over a site's atoms, projected on orthogonalised (Löwdin) atomic orbitals, in second variation, and positive where parallel to the atom's spin.", "The dipolar part is summed over the spin density of the run without spin–orbit coupling. It leaves out each atom's field on itself, taking an atom to be all the points that lie nearest to it.", "In its projected form, r²SCAN sees the spin density only along the direction that is being tested, so a tilt of the spins away from that direction has no exchange field. Symmetry lets the spins cant when they lie along some of these directions. The projected form leaves out the energy of that canting, which can exceed the whole anisotropy, and reverse its sign.", "The finest k-mesh has 4,725 points. The directions' energies are summed on it by tetrahedra, which have no smearing but converge more slowly with the k-mesh. The density, the spin and orbital moments and the elements' shares have a Gaussian smearing of 0.1 eV. The PAW data and the cutoff, of 528 eV, are the defaults of the DFT code."]}, "run_times": {"this_property": ["r²SCAN single point (19 atoms, 175 k-points, spin-polarised): 40 s on 8 vCPUs (Intel Xeon).", "NumPy and SciPy, dipolar sum over the spin density: 10 s on 8 vCPUs (Intel Xeon).", "r²SCAN single point with force-theorem magnetic anisotropy, continued from the converged state, 2 runs (19 atoms, 175 k-points, spin-polarised): 6.8 min (1,400-point k-mesh for the non-self-consistent bands) and 19 min (4,725-point k-mesh for the non-self-consistent bands) on 8 vCPUs (Intel Xeon).", "Together these used 3.6 vCPU-hours."]}}